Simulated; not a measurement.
{"formula": "Hf4GaPN2", "space_group": "P-6m2", "property": "plasma frequency and Fermi velocity", "method": {"name": "r²SCAN", "program": "The DFT code and BoltzTraP2 26.3.1", "known_error": "In our tests on 28 metals, its plasma frequencies missed the measured ones by 13% in the median and were mostly too high, most of all in the magnets Fe and FeSn, at 1.7 and 2.6 times the measured."}, "notes": ["BoltzTraP2 interpolated the bands from 132 irreducible k-points. The sums over the Fermi surface are at 300 K, without spin–orbit coupling. The plasma frequency is Drude's, unscreened. All electrons are taken to have one mean free path λ, which isn't calculated. Correlations that make electrons heavier are left out."], "structure": {"cell": {"a": 3.29, "c": 12.805}, "sites": [["Hf", "2g", 0, 0, 0.3625], ["Hf", "2h", "1/3", "2/3", 0.1689], ["Ga", "1a", 0, 0, 0], ["P", "1d", "1/3", "2/3", 0.5], ["N", "2i", "2/3", "1/3", 0.2631]], "relaxed_in": "r²SCAN", "starting_structure": "a calculated one from the Open Quantum Materials Database"}, "values": {"plasma_frequency_eV": 3.35, "rms_fermi_velocity_1e5_m_per_s": 4.61, "resistivity_times_mean_free_path_1e-16_ohm_m2": 21.6, "lowest_plasma_frequency_eV": 2.59, "highest_plasma_frequency_eV": 3.67, "resistivity_times_mean_free_path_along_best_axis_1e-16_ohm_m2": 18.0, "resistivity_times_mean_free_path_along_worst_axis_1e-16_ohm_m2": 36.3}, "ground_state": {"method": "r²SCAN", "program": "dft", "energy_above_hull_meV_per_atom": 96, "magnetic_order": "none"}, "notes_on_the_results": {"notes": ["The plasma frequency is 3.67 eV in the ab plane and 2.59 along c, with a root mean square of 3.35. On their own k-mesh, these sums have 0.30 states per eV and atom at the Fermi level.", "The resistivity times λ is 18.0 × 10⁻¹⁶ Ω m² in the ab plane and 36.3 along c, with a harmonic mean of 21.6."]}, "run_times": {"this_property": ["r²SCAN single point with band energies, 2 runs (8 atoms, 432 k-points): 15 s (bands at 72 k-points) and 22 s (bands at 132 k-points) on 4 vCPUs (AMD EPYC).", "r²SCAN single point with band energies (8 atoms, 432 k-points, bands at 320 k-points): 21 s on 16 vCPUs (AMD EPYC).", "BoltzTraP2, band interpolation and Boltzmann transport, 2 runs (8 atoms, 5 bands): 6 s (72 irreducible k-points) and 6 s (132 irreducible k-points) on 4 vCPUs (AMD EPYC).", "Together these used 8.9 vCPU-minutes."]}}